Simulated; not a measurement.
{"material": "amorphous Si₅₂B₂₉P₁₉ oxide", "nominal_atomic_percent": {"B": 9.83, "O": 66.1, "P": 6.44, "Si": 17.63}, "how_its_cells_were_made": "The learned potential PET-MAD-S 1.6 cooled 6 melts of about 99 atoms (starting temperature 4300 to 4500 K) at 120 K/ps, with its pressure corrected to DFT's, to 45% of their starting temperature, and then to 300 K in a few ps. VASP, in r²SCAN+rVV10 without spin, then relaxed each glass's atoms and volume at 0 K. Springs kept the hot anions from pairing. So fast a quench leaves more disorder than a real glass has, and the composition may really crystallise or unmix.", "cell": "Number 5 of 6. One cell's values scatter about the glass's.", "atoms_in_the_cell": {"B": 9, "O": 65, "P": 7, "Si": 17}, "structure": {"method": "A learned potential's quench, last relaxed in r²SCAN+rVV10 by our DFT code.", "cubic_cell_side_angstrom": 10.977, "positions_angstrom": {"B": [[7.59, 8.84, 2.03], [0.12, 3.65, 5.76], [5.4, 6.01, 6.6], [0.42, 1.23, 6.57], [10.85, 0.59, 9.02], [2.14, 0.58, 9.67], [9.59, 4.34, 3.61], [7.68, 9.57, 5.23], [7.55, 4.8, 0.13]], "O": [[10.1, 6.27, 0.67], [7.21, 10.77, 4.47], [1.81, 9.47, 4.4], [10.16, 3.35, 4.69], [1.91, 7.81, 10.94], [5.68, 4.13, 3.56], [7.57, 9.98, 8.97], [0.99, 7.01, 4.6], [4.01, 9.49, 2.47], [10.48, 8.76, 3.51], [5.81, 5.5, 8.01], [9.06, 1.28, 3.36], [6.44, 0.78, 7.44], [5.6, 2.52, 5.62], [9.05, 9.7, 5.69], [5.09, 7.58, 4.0], [6.83, 9.35, 6.37], [0.58, 9.12, 6.56], [7.02, 3.31, 7.73], [4.0, 7.06, 1.62], [6.7, 4.34, 10.02], [10.63, 0.89, 5.4], [6.8, 4.54, 1.42], [0.95, 1.21, 9.66], [9.1, 8.33, 10.48], [7.98, 10.13, 2.06], [2.6, 0.09, 1.08], [6.62, 6.26, 5.83], [9.58, 8.6, 8.07], [8.22, 2.06, 5.83], [7.08, 6.18, 3.25], [0.38, 5.03, 5.92], [2.34, 3.14, 2.04], [0.61, 2.75, 6.57], [2.96, 3.82, 10.56], [6.77, 1.51, 2.35], [8.58, 7.85, 1.81], [4.61, 4.97, 5.95], [8.17, 3.99, 3.55], [4.67, 7.2, 6.77], [4.82, 3.29, 8.85], [7.58, 8.4, 4.33], [10.59, 0.82, 7.73], [5.13, 9.51, 8.23], [4.24, 1.73, 2.8], [7.71, 6.29, 10.95], [5.06, 2.53, 0.39], [1.93, 5.57, 1.38], [6.3, 8.43, 1.8], [8.78, 4.11, 0.14], [3.18, 7.92, 8.72], [10.05, 10.68, 9.75], [9.96, 7.14, 6.1], [3.35, 3.39, 4.32], [1.69, 0.53, 6.5], [5.18, 0.06, 0.99], [9.77, 5.7, 4.14], [10.26, 4.2, 2.41], [3.23, 9.37, 6.49], [1.71, 7.97, 2.49], [0.44, 3.91, 0.18], [1.89, 1.38, 3.79], [3.34, 1.29, 9.7], [4.02, 9.24, 10.94], [2.11, 10.18, 9.44]], "P": [[2.86, 2.32, 3.26], [8.86, 7.18, 0.47], [10.75, 6.24, 5.17], [0.91, 8.44, 3.71], [6.96, 4.7, 2.93], [3.83, 10.28, 1.12], [6.1, 4.16, 8.64]], "Si": [[4.1, 8.48, 7.49], [4.82, 3.77, 4.95], [9.45, 1.74, 4.84], [9.07, 9.49, 9.29], [5.35, 1.54, 1.63], [1.83, 9.99, 6.01], [6.82, 2.09, 6.61], [4.89, 8.1, 2.49], [6.52, 10.15, 7.72], [2.75, 8.81, 9.97], [1.93, 4.08, 0.79], [10.0, 8.78, 6.54], [10.12, 4.57, 0.86], [4.0, 2.68, 10.14], [6.59, 7.17, 4.52], [7.73, 0.39, 3.08], [2.4, 7.09, 1.32]]}}, "density": {"method": "The volume that VASP's r²SCAN+rVV10 gave after the learned potential's quench.", "known_error": "It was 4% from the measured density (root mean square) in 45 oxide glasses and dense films.", "g_per_cm3": 2.3}, "thermal_conductivity": {"method": "Calculated by the harmonic theory of Allen and Feldman, in r²SCAN+rVV10 without spin, by our plane-wave PAW DFT code. That relaxed the cell's atoms again at its volume, to 0.003 eV/Å, and found its force constants by perturbation theory, at 500 eV and Γ. They were interpolated to 4×4×4 wavevectors, with the long-ranged forces of the Born charges. A mode's diffusivity sums its couplings to the others by the heat flux, and we gave that sum's delta function a Gaussian's standard deviation of 1.7 meV, which is four spacings of the lower half of the modes. The modes have Bose–Einstein statistics, and the structure is frozen at every temperature. Anharmonicity, the long free paths of sound waves, any electrons' heat and a film's interfaces are left out.", "known_error": "It usually reads low, and it failed its check on films. For about 55 bulk oxide glasses at room temperature, it gave a median 0.8 of the measured value, and 0.65 to 1.1 for eight in ten. About a quarter of those were measured as diffusivities, which we multiplied by our own heat capacities. For 19 oxide and nitride films the median was 0.8 too, but that range was 0.5 to 1.6, and it predicted the changes between one laboratory's films no better than assuming none. In–Zn and In–Ga–Zn oxides read 0.45 to 0.75, and no oxide of Hf or Zr could be checked. Other temperatures are nearly unchecked, and the cold values can be much lower still, as Si₃N₄'s was at 100 K.", "at_300_k_w_per_m_k": 0.877, "along_x_y_and_z_at_300_k_w_per_m_k": [0.76, 1.01, 0.86], "by_temperature_w_per_m_k": {"100 K": 0.44, "150 K": 0.609, "200 K": 0.726, "250 K": 0.811, "300 K": 0.877, "400 K": 0.969, "500 K": 1.03, "600 K": 1.07}}, "dielectric_response": {"method": "Perturbation theory in r²SCAN+rVV10 by our DFT code, on a shifted 2×2×2 mesh, with the ions' part from the harmonic modes at Γ. One soft mode can dominate that part in a cell.", "known_error": "These weren't themselves checked against measurements. In 356 oxide cells both constants were a median 2% above those of a method in VASP, whose static constant erred by about 25% against measured oxides. That one was 1.6 to 1.8 times too high for five of nine films with much La or Zr, and only 0.4 to 0.6 of the four highest measured constants, those of Nb₂O₅, SrTa₂O₆, LaLuO₃ and a bismuth borate.", "electronic_dielectric_constant": 2.23, "static_dielectric_constant": 4.19, "mean_born_charges_e": {"B": 2.5, "O": -1.58, "P": 3.51, "Si": 3.28}}, "run_times": ["r²SCAN+rVV10 relaxation, perturbation theory with a field and Allen–Feldman sums in our DFT code (98 atoms): 378 s on 16 vCPUs (AMD EPYC)."]}